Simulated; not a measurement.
{"formula": "Tl3TeF", "space_group": "Pm-3m", "property": "effective masses", "method": {"name": "r²SCAN+rVV10 without spin–orbit coupling or phonons, as the bare bands' conductivity masses, averaged over each edge's carriers at 300 K", "program": "The DFT code and BoltzTraP2 26.3.1", "known_error": "Without spin–orbit coupling, masses in compounds of Tl, Pb, Bi, Po or At can be far off, and in our tests on two lead chalcogenides were about four times the measured ones or more."}, "notes": ["The distance to the next band is the least at one k-point, among the states within 0.1 eV of the edge.", "Spin–orbit coupling on its heavy atoms can change the masses markedly.", "The remaining notes are on the crystal's structure and ground state.", "With spin–orbit coupling a gap in r²SCAN+rVV10 is usually too narrow, so it needn't be nearer the real one than the gap without."], "caution": "The crystal's structure or ground state is in some doubt; see the notes after the results.", "structure": {"cell": {"a": 5.234}, "sites": [["Tl", "3c", 0, 0.5, 0.5], ["Te", "1a", 0, 0, 0], ["F", "1b", 0.5, 0.5, 0.5]], "relaxed_in": "r²SCAN+rVV10", "starting_structure": "a calculated one from the Alexandria database"}, "values": {"electron_mass_mₑ": 0.13, "electron_density_of_states_mass_mₑ": 0.28, "effective_density_of_conduction_states_at_300_K_per_cm3": 3.7e+18, "conduction_bottom_at": "M", "distance_to_the_next_conduction_band_eV": 1.92, "hole_mass_mₑ": 0.3, "hole_density_of_states_mass_mₑ": 0.62, "effective_density_of_valence_states_at_300_K_per_cm3": 1.2e+19, "valence_top_at": "X", "distance_to_the_next_valence_band_eV": 1.29}, "ground_state": {"method": "r²SCAN+rVV10", "program": "dft", "energy_above_hull_meV_per_atom": 54, "magnetic_order": "none"}, "notes_on_the_results": {"notes": ["The remaining notes are on the crystal's structure and ground state.", "In r²SCAN+rVV10, a gap as narrow as this crystal's is often half the real one, or less."]}, "run_times": {"this_property": ["r²SCAN+rVV10 single point with band energies, 4 runs (5 atoms, 256 k-points): from 5 s (bands at 28 k-points) to 12 s (bands at 114 k-points) on 4 vCPUs (Intel Xeon), summing to 38 s.", "r²SCAN+rVV10 single point with band energies, 2 runs (5 atoms, 256 k-points, bands at 320 k-points): 6 s each on 16 vCPUs (Intel Xeon).", "BoltzTraP2, band interpolation and Boltzmann transport (5 atoms, 2 bands, 355 irreducible k-points): 14 s on 4 vCPUs (AMD EPYC).", "Together these used 6.7 vCPU-minutes."]}}